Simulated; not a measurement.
{"formula": "YbCl2", "space_group": "Pbca", "property": "relaxed structure and ground state", "method": {"name": "r²SCAN+rVV10", "program": "dft", "spin_orbit_shift_from": {"band gap": "r²SCAN+rVV10+SOC", "formation energy": "r²SCAN+rVV10+SOC"}, "in_general": "The crystal is relaxed with density functional theory in a plane-wave PAW code, using r²SCAN+rVV10, with spin. That is r²SCAN, a meta-GGA functional, with the nonlocal rVV10 term for dispersion forces. DFT starts from a learned potential's guess (PET-MAD or PET-OMat) where that lies near the starting structure, and from the starting structure too where the guess goes far. A few collinear magnetic orders are tried wherever a moment survives, and the relaxation keeps the starting symmetry unless such an order lowers it. All this is at 0 K, for perfectly ordered crystals, without zero-point energy, spin–orbit coupling or a Hubbard U.", "caveats": ["r²SCAN binds trivalent Yb too weakly, by about 0.6 eV for each Yb atom beyond its usual error, and divalent YbCl₂ by 0.4, in our tests against measurement."]}, "notes": ["r²SCAN binds trivalent Yb too weakly, by about 0.6 eV for each Yb atom beyond its usual error, and divalent YbCl₂ by 0.4, in our tests against measurement."], "caution": "Some of these results are doubtful; see the notes after them.", "structure": {"cell": {"a": 6.585, "b": 12.816, "c": 6.867}, "sites": [["Yb", "8c", 0.2281, 0.1106, 0.048], ["Cl", "8c", 0.004, 0.0327, 0.7338], ["Cl", "8c", 0.1557, 0.7038, 0.3902]], "relaxed_in": "r²SCAN+rVV10", "starting_structure": "a calculated one from the Materials Project", "before_relaxation": {"space_group": "Pbca", "cell": {"a": 6.635, "b": 13.047, "c": 6.851}, "sites": [["Yb", "8c", 0.2323, 0.1123, 0.0446], ["Cl", "8c", 0.0001, 0.0276, 0.7378], ["Cl", "8c", 0.1372, 0.7086, 0.379]]}}, "values": {"volume_Å3_per_atom": 24.15, "density_g_per_cm3": 5.59, "formation_energy_eV_per_atom": -2.696, "cohesive_energy_eV_per_atom": 4.32, "band_gap_eV": 1.36, "least_direct_gap_eV": 1.36, "formation_energy_with_spin_orbit_eV_per_atom": -2.652, "band_gap_with_spin_orbit_eV": 0.84, "magnetic_order": "none"}, "notes_on_the_results": {"notes": ["Relaxed YbCl₂: space group Pbca, 24 atoms in the primitive cell, 24.15 Å³ per atom, 5.59 g/cm³", "Neighbours: Yb has 7 Cl at 2.72 to 2.85 Å. Cl1 has 4 Yb at 2.80 to 2.85 Å. Cl2 has 3 Yb (1 at 2.72, 1 at 2.75 and 1 at 2.83 Å).", "DFT ends in this structure both from the starting structure and from a learned potential's guess.", "Formation energy: −2.696 eV per atom, from fcc Yb (space group Fm-3m) and Cl₂ molecules.", "Magnetism: no moments survive from a start with parallel spins.", "Band gap (r²SCAN+rVV10): 1.36 eV, direct, at Γ. The valence bands are as high at the zone-boundary point k = (0.5, 0, 0), to within 0.01 eV. But r²SCAN puts ytterbium's filled 4f states too high, so the real gap may be much wider. Here k is in the reciprocal axes of the conventional cell.", "Band gap in r²SCAN+rVV10, with spin–orbit coupling: 0.84 eV, against 1.36 eV without it. The edges weren't searched for, so the gap with it may be narrower. With it the gap is direct, or nearly so.", "In r²SCAN+rVV10 the coupling raises the formation energy by 0.044 eV per atom, to −2.652."], "on_the_method": {"caveats": ["The valence bands are as high at the zone-boundary point k = (0.5, 0, 0), to within 0.01 eV. But r²SCAN puts ytterbium's filled 4f states too high, so the real gap may be much wider.", "The edges weren't searched for, so the gap with spin–orbit coupling may be narrower. With it the gap is direct, or nearly so."]}}, "run_times": {"this_calculation": ["r²SCAN+rVV10 single point, 3 runs (24 atoms): from 22 s to 51 s (both of those: 18 k-points, spin-polarised) on 16 vCPUs, summing to 1.8 min.", "r²SCAN+rVV10 single point (24 atoms, 18 k-points): 19 s on 4 vCPUs (AMD EPYC).", "r²SCAN+rVV10 relaxation, 2 runs (24 atoms): 56 s (36 k-points, 6 steps) and 82 s (18 k-points, 5 steps) on 16 vCPUs.", "r²SCAN+rVV10 single point with band energies, 2 runs (24 atoms, 18 k-points): 20 s (bands at 48 k-points) and 41 s (bands at 22 k-points) on 16 vCPUs.", "r²SCAN+rVV10+SOC single point with band energies (24 atoms, 18 k-points, bands at 14 k-points): 2.7 min on 16 vCPUs (AMD EPYC).", "Together these used 2.1 vCPU-hours."]}}